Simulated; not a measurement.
{"formula": "Bi3MnSe6", "space_group": "P2_1/m", "property": "relaxed structure and formation energy", "method": {"name": "r²SCAN+rVV10", "program": "dft"}, "notes": ["A learned potential took the relaxation's first steps, and DFT finished it. No distortion of lower symmetry was looked for, except any that an order of spins or orbitals brings, so the crystal may be unstable against one.", "The values with spin–orbit coupling rest on a further run, with no atom moved and the spins started along c. All the others leave it out. In our tests on four compounds of Pb, formation energies lay 0.12 eV per atom below measured enthalpies on average without the coupling, and 0.03 below with it.", "The hull is built from a list of measured and predicted phases of these elements, in the same method. Most of those were relaxed by a learned potential and then loosely by DFT, which in a few left the potential's cell as it was.", "In our tests the cohesive energies of 22 transition metals missed by 0.4 eV per atom on average, and a compound carries its elements' errors in proportion.", "Without spin–orbit coupling, which lowers free atoms of Tl, Pb, Bi and Po, the cohesive energy is too high.", "The states at the Fermi level are averaged over about 0.1 eV.", "A label such as Bi1 counts that element's sites, in the structure's order.", "Our list of phases has no other structure of this formula, so none was compared.", "Without a U, r²SCAN+rVV10 can turn an insulating sulfide or selenide with moments into a metal, as r²SCAN did GaV₄S₈ in our tests, though most such metals had no gap in HSE06 either.", "r²SCAN+rVV10 can give a metal moments that are too large, or that the real one lacks, and can choose the wrong order."], "values": {"formation_energy_eV_per_atom": -0.46, "energy_above_hull_meV_per_atom": 64, "cohesive_energy_eV_per_atom": 3.19, "band_gap_eV": 0.0, "states_at_fermi_level_per_eV_per_atom": 0.33, "unenhanced_sommerfeld_coefficient_mJ_per_K2_per_mol_of_atoms": 0.77, "density_g_per_cm3": 7.03, "volume_Å3_per_atom": 27.29, "magnetic_order": "ferromagnetic", "kind_of_order_is_decided_in_this_method": true, "net_moment_μB_per_formula_unit": 4.0, "formation_energy_with_spin_orbit_eV_per_atom": -0.387, "band_gap_with_spin_orbit_eV": 0.0, "states_at_fermi_level_with_spin_orbit_per_eV_per_atom": 0.34, "dimensions_of_bonding": 3, "is_polar": false, "nearest_neighbours_Å": {"Mn–Se": 2.48, "Bi–Se": 2.74}, "neighbours": {"Bi1": "6 Se (3 at 2.74 to 2.75 and 3 at 3.13 to 3.47 Å)", "Bi2": "7 Se at 2.84 to 3.37 Å", "Bi3": "6 Se at 2.78 to 3.09 Å [BiSe₆ octahedron, uneven bonds, angles 79 to 95°]", "Mn": "6 Se at 2.48 to 2.73 Å [MnSe₆ octahedron, angles 82 to 99°]", "Se1": "3 Mn (1 at 2.48 and 2 at 2.73 Å) and 2 Bi at 3.09 Å", "Se2": "4 Bi (1 at 2.84, 2 at 2.85 and 1 at 3.47 Å)", "Se3": "3 Bi (2 at 2.78 and 1 at 3.07 Å)", "Se4": "2 Mn at 2.64 Å and 3 Bi (1 at 2.87 and 2 at 3.37 Å)", "Se5": "5 Bi (1 at 2.74, 2 at 3.10 and 2 at 3.13 Å)", "Se6": "1 Mn at 2.51 Å and 2 Bi at 2.75 Å"}, "shortest_distances_of_other_pairs_Å": {"Mn–Mn": 3.88, "Bi–Mn": 4.0}, "lowest_mixture_of_other_formulas": [{"formula": "Bi2Se3", "space_group": "R-3m", "share_of_atoms": 0.75, "formation_energy_eV_per_atom": -0.439, "structure_is_from": "the Materials Project"}, {"formula": "MnSe2", "space_group": "P-3m1", "share_of_atoms": 0.15, "formation_energy_eV_per_atom": -0.685, "structure_is_by_analogy": true}, {"formula": "MnSe", "space_group": "P6_3/mmc", "share_of_atoms": 0.1, "formation_energy_eV_per_atom": -0.93, "structure_is_from": "the Materials Project"}], "energy_above_that_mixture_meV_per_atom": 64}, "structure": {"cell": {"a": 10.058, "b": 4.02, "c": 13.907, "beta": 103.89}, "sites": [["Bi", "2e", 0.1162, 0.25, 0.1287], ["Bi", "2e", 0.3475, 0.25, 0.8945], ["Bi", "2e", 0.6473, 0.25, 0.4515], ["Mn", "2e", 0.0485, 0.25, 0.6229], ["Se", "2e", 0.121, 0.25, 0.4646], ["Se", "2e", 0.4508, 0.25, 0.1035], ["Se", "2e", 0.5311, 0.25, 0.6366], ["Se", "2e", 0.7927, 0.25, 0.2976], ["Se", "2e", 0.8438, 0.25, 0.035], ["Se", "2e", 0.8886, 0.25, 0.7367]], "relaxed_in": "r²SCAN+rVV10", "before_relaxation": {"source": "a calculated one from the Alexandria database", "space_group": "P2_1/m", "cell": {"a": 10.233, "b": 4.052, "c": 14.169, "beta": 104.38}, "sites": [["Bi", "2e", 0.1099, 0.25, 0.1305], ["Bi", "2e", 0.3457, 0.25, 0.8983], ["Bi", "2e", 0.6481, 0.25, 0.4546], ["Mn", "2e", 0.0501, 0.25, 0.6225], ["Se", "2e", 0.1162, 0.25, 0.4649], ["Se", "2e", 0.4551, 0.25, 0.1037], ["Se", "2e", 0.5314, 0.25, 0.6326], ["Se", "2e", 0.7962, 0.25, 0.3013], ["Se", "2e", 0.8412, 0.25, 0.0306], ["Se", "2e", 0.8917, 0.25, 0.7344]]}}, "notes_on_the_results": {"notes": ["Through its 6 Se, Bi1 shares a face with 1 Bi, edges with 4 Bi, and corners with 6 Bi (Bi–Se–Bi 118 to 148°) and 2 Mn. Through its 7 Se, Bi2 shares faces with 3 Bi, edges with 2 Bi and 1 Mn, and corners with 8 Bi and 2 Mn. Through its 6 Se, Bi3 shares edges with 4 Bi and 3 Mn, and corners with 2 Bi (Bi–Se–Bi 114°) and 2 Mn. Through its 6 Se, Mn shares edges with 4 Bi and 4 Mn, and corners with 6 Bi.", "The formation energy is relative to rhombohedral Bi, antiferromagnetic δ-Mn (lower in r²SCAN+rVV10 than its usual form) and trigonal Se.", "The MnSe₂ in the mixture lies 50 meV per atom below a measured form, which is in space group Pa-3 (COD 1010097)."], "on_the_method": {"known_error": "On compounds with a large volume per atom in our tests, it missed measured formation enthalpies by 0.06 eV per atom and volumes by 1.7% on average. Its competing phases and elements may have used any of our builds. Put on one zero, their energies agreed within 0.13 meV per atom in nine of ten, but about one magnetic run in fifty ended in another state."}}, "run_times": {"relaxation_and_ground_state": ["The learned potential PET-OMat, first guess at the structure, which DFT may not use (20 atoms): 9 s on 4 vCPUs (Intel Xeon).", "r²SCAN+rVV10 single point, 23 runs (spin-polarised): from 12 s (20 atoms, 18 k-points) to 4.0 min (80 atoms, 48 k-points) on 16 vCPUs, summing to 19 min.", "r²SCAN+rVV10 relaxation, 3 runs (spin-polarised): from 58 s (20 atoms, 72 k-points, 8 steps) to 2.4 min (40 atoms, 36 k-points, 8 steps) on 16 vCPUs (AMD EPYC), summing to 5.6 min.", "r²SCAN+rVV10 single point with band energies, 3 runs (20 atoms, 192 k-points, spin-polarised): from 74 s (bands at 30 k-points) to 1.8 min (bands at 137 k-points) on 16 vCPUs (AMD EPYC), summing to 4.3 min.", "r²SCAN+rVV10 single point with density of states (20 atoms, 36 k-points, 288-point k-mesh for the density of states, spin-polarised): 43 s on 16 vCPUs (AMD EPYC).", "r²SCAN+rVV10+SOC single point with density of states (20 atoms, 36 k-points, 288-point k-mesh for the density of states): 2.0 min on 16 vCPUs (AMD EPYC).", "Together these used 8.5 vCPU-hours."]}}